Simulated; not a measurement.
{"formula": "YMnO3", "space_group": "P6_3/mmc", "property": "band gap and magnetic moments under pressure", "method": {"name": "r²SCAN+U (U = 1.7 eV on Mn), from cells of slightly less and more volume with the shape and atoms relaxed, at 0 K", "program": "dft", "known_error": "In our tests of r²SCAN on nine mostly stiff crystals without moments, the gap's dE/d ln V was on average 1.0 eV from the measured one and its dE/dP 7 meV per GPa, though a soft crystal's error per GPa can be many times that, and those tests say nothing of a magnet's slopes."}, "notes": ["The remaining notes are on the crystal's structure and ground state.", "A real form can lie above another if it is made at high pressure or temperature. DFT can also misrank two forms, as r²SCAN puts rutile above anatase, and hcp Co above bcc.", "In our tests on oxides, the gap in r²SCAN with a U missed measured ones by 0.5 eV on average, and was about as often too wide as too narrow.", "r²SCAN+U can choose the wrong magnetic order, or give one to a crystal that really has none."], "caution": "The crystal's structure or ground state is in some doubt; see the notes after the results.", "values": {"gap_slope_with_pressure_meV_per_GPa": 8.9, "gap_slope_with_log_volume_eV": -1.52, "least_direct_gap_slope_with_log_volume_eV": -2.18, "log_moment_slope_with_log_volume": 0.29, "hydrostatic_bulk_modulus_GPa": 171}, "structure": {"cell": {"a": 3.582, "c": 11.252}, "sites": [["Y", "2a", 0, 0, 0], ["Mn", "2c", "1/3", "2/3", 0.25], ["O", "2b", 0, 0, 0.25], ["O", "4f", "1/3", "2/3", 0.0846]], "relaxed_in": "r²SCAN+U (U = 1.7 eV on Mn)", "starting_structure": "a calculated one from the Materials Project"}, "ground_state": {"method": "r²SCAN+U", "program": "dft", "energy_above_hull_meV_per_atom": 22, "band_gap_eV": 1.13, "magnetic_order": "antiferromagnetic"}, "notes_on_the_results": {"notes": ["With 2% less and more volume (steps of 0.02 in ln V), and the shape and atoms relaxed, in the same magnetic order, the pressure changes by +3.57 and −3.27 GPa, which is a bulk modulus of 171 GPa. Each 1% of volume changes a by 0.36% and c by 0.27%.", "The r²SCAN+U gap changes by +29 meV when squeezed and by −32 meV when stretched, so dE/d ln V is −1.52 eV and dE/dP is 8.9 meV per GPa.", "The least direct gap changes by +42 meV when squeezed and by −45 meV when stretched, so its dE/d ln V is −2.18 eV and its dE/dP is 12.7 meV per GPa.", "The integral of the spin density's size, which is 0.82 μB per atom, changes by −0.56% when squeezed and by +0.58% when stretched, so d ln m/d ln V is 0.29.", "The remaining notes are on the crystal's structure and ground state.", "The crystal lies 22 meV per atom above another structure of this formula, a measured one (COD 2011820) in space group P6_3cm.", "In its magnetic order, a distortion strains the crystal by up to 0.3%, which is averaged out in the structure that is given."]}, "run_times": {"this_property": ["r²SCAN+U relaxation in a fixed cell, 6 runs (20 atoms, 162 k-points, spin-polarised): from 26 s (2 steps) to 43 s (4 steps) on 16 vCPUs (AMD EPYC), summing to 3.5 min.", "r²SCAN+U single point with band energies, 3 runs (20 atoms, 162 k-points, bands at 37 k-points, spin-polarised): 12 to 21 s each on 16 vCPUs (AMD EPYC), summing to 54 s.", "Together these used 71 vCPU-minutes."]}}